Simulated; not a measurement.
{"formula": "AgAu6Al2", "space_group": "Amm2", "property": "Mössbauer parameters", "of": {"nucleus": "197Au"}, "method": {"name": "r²SCAN", "program": "dft", "known_error": "Those of linear gold(I) were 11 to 38% too small, and those of square-planar gold(III) up to 1.9 mm/s off, most of all where the measured one is near zero."}, "notes": ["Spin–orbit coupling is left out, which can move the gradients at and beside Au. In our tests it moved some heavy elements' by next to nothing, and Bi's in Bi₂Se₃ by over half.", "The line was fitted to shifts from −1.47 to +2.45 mm/s, so one outside that range may be further off."], "values": {"sites": {"Au1": {"isomer_shift_mm_per_s": null, "quadrupole_splitting_mm_per_s": -1.97, "Vzz_1e21_V_per_m2": -18.4, "asymmetry": 0.22, "Vzz_axis": "along a"}, "Au2": {"isomer_shift_mm_per_s": null, "quadrupole_splitting_mm_per_s": -2.5, "Vzz_1e21_V_per_m2": -21.7, "asymmetry": 0.73, "Vzz_axis": "along c"}, "Au3": {"isomer_shift_mm_per_s": null, "quadrupole_splitting_mm_per_s": 1.6, "Vzz_1e21_V_per_m2": 15.0, "asymmetry": 0.17, "Vzz_axis": "at 54° to its shortest bond (to Al)"}, "Au4": {"isomer_shift_mm_per_s": null, "quadrupole_splitting_mm_per_s": 1.07, "Vzz_1e21_V_per_m2": 10.0, "asymmetry": 0.24, "Vzz_axis": "at 22° to its shortest bond (to Al)"}}}, "structure": {"cell": {"a": 4.226, "b": 11.646, "c": 6.686}, "sites": [["Ag", "2a", 0, 0, 0], ["Au", "2a", 0, 0, 0.4366], ["Au", "2b", 0.5, 0, 0.7085], ["Au", "4d", 0, 0.2435, 0.2709], ["Au", "4e", 0.5, 0.1623, 0.0151], ["Al", "4e", 0.5, 0.1313, 0.3962]], "relaxed_in": "r²SCAN", "starting_structure": "a calculated one from the Alexandria database"}, "ground_state": {"method": "r²SCAN", "program": "dft", "energy_above_hull_meV_per_atom": 86, "magnetic_order": "none"}, "notes_on_the_results": {"notes": ["The parameters are for atoms at rest. Velocities are for the γ ray of 77.3 keV. The splitting has the sign of eQVzz, for the ground level's tabulated quadrupole moment Q of +547 mb (Stone, IAEA, INDC(NDS)-0833, 2021). A site's number counts its element's sites in the structure's order.", "At Au1 the isomer shift comes out as +3.86 mm/s.", "At Au2 the isomer shift comes out as +2.67 mm/s.", "At Au3 the isomer shift comes out as +0.86 mm/s.", "At Au4 the isomer shift comes out as +2.75 mm/s.", "By Löwdin's projections in the DFT code, Au1's d orbitals hold 9.68 electrons, and dxy + dx²−y² − (dxz + dyz)/2 − dz² is +0.09, with z along the axis of Vzz; Au2's d orbitals hold 9.70 electrons, and dxy + dx²−y² − (dxz + dyz)/2 − dz² is +0.07, with z along the axis of Vzz; Au3's d orbitals hold 9.72 electrons, and dxy + dx²−y² − (dxz + dyz)/2 − dz² is −0.03, with z along the axis of Vzz. These counts move charge from anions to cations, so they compare only between sites with like neighbours, and to about 0.03 electron. A positive imbalance makes Vzz more positive, but uneven p orbitals, which aren't counted, often outweigh it.", "The isomer shift is against a source in Pt, from the density at the nucleus by a straight line that is fitted to the measured shifts of 12 sites. It misses those by nearly a fifth of their range, so the shift isn't given as a value."]}, "run_times": {"this_property": ["r²SCAN single point with electric field gradients (9 atoms, 2,600 k-points): 2.8 min on 4 vCPUs (Intel Xeon).", "r²SCAN single point with electric field gradients on a coarser k-mesh as a check (9 atoms, 1,152 k-points): 3.3 min on 4 vCPUs (Intel Xeon).", "r²SCAN single point (9 atoms, 540 k-points): 1.8 min on 4 vCPUs (Intel Xeon).", "Together these used 31 vCPU-minutes."]}}